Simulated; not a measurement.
{"formula": "Ca2ZnMoO6", "space_group": "P2_1/c", "property": "electric field gradients and quadrupole couplings", "method": {"name": "r²SCAN", "program": "dft", "known_error": "In our tests on 74 crystals, 83 quadrupole couplings of various elements lay typically 10% from the measured ones, and within 25% four times in five, though small ones can be far off."}, "notes": ["The gradients are for atoms at rest. Vzz is the tensor's principal value of largest size. A coupling is the size of eQVzz/h, for the isotope's tabulated quadrupole moment Q (Stone, IAEA, INDC(NDS)-0833, 2021). A site's number counts its element's sites in the structure's order.", "The remaining notes are on the crystal's structure and ground state.", "The gap in r²SCAN is typically 20 to 30% too narrow, by our tests."], "values": {"sites": {"Ca": {"Vzz_1e21_V_per_m2": -2.12, "asymmetry": 0.24, "isotope": "43Ca", "quadrupole_coupling_size_MHz": 2.09, "highest_NQR_line_MHz": 0.446}, "Zn": {"Vzz_1e21_V_per_m2": -1.32, "asymmetry": 0.28, "Vzz_axis": "towards a neighbouring O", "isotope": "67Zn", "quadrupole_coupling_size_MHz": 3.88, "highest_NQR_line_MHz": 1.15}, "Mo": {"Vzz_1e21_V_per_m2": -1.14, "asymmetry": 0.09, "isotope": "95Mo", "quadrupole_coupling_size_MHz": 0.608, "highest_NQR_line_MHz": 0.182}, "O1": {"Vzz_1e21_V_per_m2": 2.43, "asymmetry": 0.75, "isotope": "17O", "quadrupole_coupling_size_MHz": 1.5, "highest_NQR_line_MHz": 0.414}, "O2": {"Vzz_1e21_V_per_m2": 2.53, "asymmetry": 0.66, "isotope": "17O", "quadrupole_coupling_size_MHz": 1.57, "highest_NQR_line_MHz": 0.438}, "O3": {"Vzz_1e21_V_per_m2": 2.92, "asymmetry": 0.15, "isotope": "17O", "quadrupole_coupling_size_MHz": 1.81, "highest_NQR_line_MHz": 0.539}}}, "structure": {"cell": {"a": 5.393, "b": 5.59, "c": 9.36, "beta": 124.9}, "sites": [["Ca", "4e", 0.2341, 0.0569, 0.7476], ["Zn", "2a", 0, 0, 0], ["Mo", "2d", 0.5, 0, 0.5], ["O", "4e", 0.1667, 0.1906, 0.4546], ["O", "4e", 0.2618, 0.716, 0.4483], ["O", "4e", 0.3533, 0.03, 0.2599]], "relaxed_in": "r²SCAN", "starting_structure": "a calculated one from the Alexandria database"}, "ground_state": {"method": "r²SCAN", "program": "dft", "energy_above_hull_meV_per_atom": 33, "magnetic_order": "none"}, "run_times": {"this_property": ["r²SCAN single point with electric field gradients (20 atoms, 180 k-points): 8 s on 16 vCPUs (AMD EPYC)."]}}